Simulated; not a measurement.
{"formula": "AgIn2Po3At", "space_group": "Cm", "property": "orbital make-up of the electronic states", "method": {"name": "r²SCAN+rVV10, with Löwdin's projections of the states", "program": "our DFT code", "known_error": "In our tests on 61 crystals, our DFT code and VASP agreed within 0.05 eV on a centre and 1 point on a share nine times in ten, but another choice of orbitals often changes a share by 10 to 60% of itself, and typically moves a centre by 0.1 eV, or by 0.3 for an early metal's d and 0.7 for a metal's p."}, "notes": ["Our DFT code projects the states on free atoms' orbitals, made orthogonal by Löwdin's method, and our own script averages over energy, so counts and shares are approximate.", "A shell's centre is the mean energy of the middle 80% of its filled states, over all its element's atoms, and its marks are the means around their 10% and 90% points. Its count includes its share of the bonds, so a formally empty shell has one too.", "The shares of the highest filled and the lowest empty state are means over any states that are degenerate with them. Those within 0.3 eV can differ, since a flatter band nearby can outweigh that state.", "The rest of the states lies in shells that aren't named, such as most elements' outer s, or in no orbital, as between the atoms. Most metals' empty p shells aren't projected on, so their neighbours' counts and shares take in part of that weight.", "These states are calculated without spin–orbit coupling, which would split At 6p, In 5p and Po 6p, and could mix or swap the make-up of the band edges.", "The remaining notes are on the crystal's structure and ground state.", "Nearly all the compounds of At and Po from which the hull is built are copies of like elements' compounds, so a missing competing phase is likelier than usual.", "Spin–orbit coupling, left out unless a result names it, is strong in At. In our r²SCAN tests it raised four astatides' formation energies by 0.2 eV per At atom, lowered KAtF₄'s by as much, and narrowed the astatides' gaps by up to 0.9 eV.", "Without spin–orbit coupling, the gap in r²SCAN+rVV10 of a compound of Pb, Bi or Po can be far wider than the real one, as it is in PbTe and Bi₂Te₃.", "With spin–orbit coupling a gap in r²SCAN+rVV10 is usually too narrow, so it needn't be nearer the real one than the gap without."], "values": {"filled_shells": {"Ag 4d": {"electrons_per_atom": 9.9, "centre_eV": -3.98, "lower_mark_eV": -4.4, "upper_mark_eV": -2.5}, "In 5s": {"electrons_per_atom": 1.2, "centre_eV": -5.82, "lower_mark_eV": -9.6, "upper_mark_eV": -4.0}, "In 5p": {"electrons_per_atom": 1.7, "centre_eV": -4.2, "lower_mark_eV": -13.2, "upper_mark_eV": -1.5}, "Po 6p": {"electrons_per_atom": 4.3, "centre_eV": -2.5, "lower_mark_eV": -5.2, "upper_mark_eV": -0.8}, "At 6p": {"electrons_per_atom": 5.2, "centre_eV": -2.63, "lower_mark_eV": -4.7, "upper_mark_eV": -1.3}}, "shares_within_0.3_eV_of_the_valence_band_top_percent": {"Po 6p": 80, "Ag 4d": 12, "At 6p": 4, "In 5p": 2, "the rest": 3}, "shares_within_0.3_eV_of_the_conduction_band_bottom_percent": {"Po 6p": 46, "In 5s": 27, "At 6p": 5, "In 5p": 4, "Ag 4d": 2, "the rest": 15}, "shares_of_the_highest_filled_state_percent": {"Po 6p": 83, "Ag 4d": 12, "At 6p": 3, "In 5p": 1, "the rest": 2}, "shares_of_the_lowest_empty_state_percent": {"Po 6p": 46, "In 5s": 27, "Ag 4d": 3, "At 6p": 3, "In 5p": 2, "the rest": 18}}, "structure": {"cell": {"a": 15.025, "b": 4.562, "c": 8.051, "beta": 100.87}, "sites": [["Ag", "2a", 0, 0, 0], ["In", "2a", 0.2505, 0, 0.6907], ["In", "2a", 0.4921, 0, 0.4628], ["Po", "2a", 0.4438, 0, 0.7929], ["Po", "2a", 0.6873, 0, 0.4699], ["Po", "2a", 0.9098, 0, 0.2734], ["At", "2a", 0.1966, 0, 0.0165]], "relaxed_in": "r²SCAN+rVV10", "starting_structure": "a guess, made by putting other elements into another crystal's structure, with its cell estimated from like compounds, by learned potentials and a fit to DFT's volumes"}, "ground_state": {"method": "r²SCAN+rVV10", "program": "our DFT code", "energy_above_hull_meV_per_atom": 38, "magnetic_order": "none"}, "notes_on_the_results": {"notes": ["Energies are from the valence-band top, and states are counted down to −12 eV, or −17 for In 5s, In 5p, Po 6p and At 6p. A shell may have gaps between its marks, so its centre is a mean and needn't be a level. Weight in a distant band can pull a mark far out, and the centre too."]}, "run_times": {"this_property": ["Our DFT code, r²SCAN+rVV10 single point with density of states (7 atoms, 196 k-points, 1,183-point k-mesh for the density of states): 83 s on 16 vCPUs (Intel Xeon)."]}}